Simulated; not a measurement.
{"formula": "Sn2SiSe4", "space_group": "P2_1/m", "property": "relaxed structure and formation energy", "method": {"name": "r²SCAN+rVV10", "program": "dft", "known_error": "On crystals of molecules or chains in our tests, it missed measured formation enthalpies by 0.07 eV per atom and volumes by 3% on average. Its competing phases and elements may have used any of our builds. Put on one zero, their energies agreed within 0.13 meV per atom in nine of ten, but about one magnetic run in fifty ended in another state."}, "notes": ["A learned potential took the relaxation's first steps, and DFT finished it. No distortion of lower symmetry was looked for, except any that an order of spins or orbitals brings, so the crystal may be unstable against one.", "The values with spin–orbit coupling rest on a further run, with no atom moved. All the others leave it out.", "The hull is built from a list of measured and predicted phases of these elements, in the same method. Most of those were relaxed by a learned potential and then loosely by DFT, which in a few left the potential's cell as it was.", "A label such as Sn1 counts that element's sites, in the structure's order.", "The formation energy is relative to grey Sn, diamond Si and trigonal Se."], "caution": "Some of these results are doubtful; see the notes after them.", "values": {"formation_energy_eV_per_atom": -0.446, "energy_above_hull_meV_per_atom": 43, "cohesive_energy_eV_per_atom": 3.67, "band_gap_eV": 1.05, "gap_is_direct": false, "least_direct_gap_eV": 1.28, "density_g_per_cm3": 5.09, "volume_Å3_per_atom": 27.09, "magnetic_order": "none", "formation_energy_with_spin_orbit_eV_per_atom": -0.439, "band_gap_with_spin_orbit_eV": 1.01, "least_direct_gap_with_spin_orbit_eV": 1.26, "dimensions_of_bonding": 1, "is_polar": false, "nearest_neighbours_Å": {"Si–Se": 2.27, "Sn–Se": 2.71}, "neighbours": {"Sn1": "8 Se (2 at 2.71 to 2.83 and 6 at 3.43 to 3.53 Å, the nearest two 84° apart) and 1 Si at 3.37 Å", "Sn2": "5 Se (2 at 2.91, 2 at 2.93 and 1 at 3.39 Å) [3 more Se at 3.60 to 3.66 Å]", "Si": "4 Se at 2.27 Å [SiSe₄ tetrahedron, angles 99 to 112°]", "Se1": "1 Si at 2.27 Å and 3 Sn (1 at 2.83 and 2 at 3.45 Å)", "Se2": "1 Si at 2.27 Å and 2 Sn at 2.71 and 3.39 Å", "Se3": "1 Si at 2.27 Å and 4 Sn (2 at 2.91 to 2.93 and 2 at 3.43 to 3.53 Å)"}, "lowest_mixture_of_other_formulas": [{"formula": "SnSe", "space_group": "Pnma", "share_of_atoms": 0.571, "formation_energy_eV_per_atom": -0.478, "structure_is_from": "the Materials Project"}, {"formula": "SiSe2", "space_group": "P2_1/c", "share_of_atoms": 0.429, "formation_energy_eV_per_atom": -0.504, "structure_is_by_analogy": true}], "energy_above_that_mixture_meV_per_atom": 43}, "structure": {"cell": {"a": 6.848, "b": 6.784, "c": 8.562, "beta": 107.53}, "sites": [["Sn", "2e", 0.2137, 0.25, 0.4345], ["Sn", "2e", 0.2822, 0.25, 0.9388], ["Si", "2e", 0.6984, 0.25, 0.2866], ["Se", "2e", 0.8733, 0.25, 0.5577], ["Se", "2e", 0.9237, 0.25, 0.139], ["Se", "4f", 0.4752, 0.5049, 0.2152]], "relaxed_in": "r²SCAN+rVV10", "before_relaxation": {"source": "a calculated one from the Alexandria database", "space_group": "P2_1/m", "cell": {"a": 7.065, "b": 6.841, "c": 8.666, "beta": 107.18}, "sites": [["Sn", "2e", 0.2055, 0.25, 0.4338], ["Sn", "2e", 0.2888, 0.25, 0.9451], ["Si", "2e", 0.7026, 0.25, 0.2869], ["Se", "2e", 0.8733, 0.25, 0.5567], ["Se", "2e", 0.9217, 0.25, 0.1381], ["Se", "4f", 0.4843, 0.5054, 0.2195]]}}, "notes_on_the_results": {"notes": ["Through its 8 Se, Sn1 shares a face with 1 Sn, edges with 5 Sn and 4 Si, and corners with 6 Sn. Through its 5 Se, Sn2 shares a face with 1 Sn, edges with 3 Sn and 1 Si, and corners with 4 Sn (Sn–Se–Sn 169 to 173°) and 3 Si. Through its 4 Se, Si shares edges with 5 Sn, and corners with 3 Sn.", "The strongest bonds, judged by their lengths, form chains, and the shortest contact between those is Sn–Se at 3.39 Å.", "Another structure of this formula, one built by analogy with a form of Pb₂SiSe₄, in space group P2_1/c, lies 39 meV per atom below the crystal. That structure has a formation energy of −0.486 eV per atom and 28.2 Å³ per atom, and is listed with 28 atoms in its primitive cell. On its own mesh of k-points, that structure's gap is 1.5 eV in r²SCAN+rVV10.", "The SiSe₂ in the mixture lies 15 meV per atom below a measured form, which is in space group Ibam (COD 2107125).", "No moments survive from a start with parallel spins.", "The band gap is indirect, from a point near k = (0.5, 0.1, 0) to a point near k = (0.24, 0, −0.27). The least direct gap lies at a point near k = (0.23, 0, −0.25). Here k is in the reciprocal axes of the conventional cell.", "At its size, the gap in r²SCAN+rVV10 is typically 20 to 40% too narrow, by our tests, and can be under half the real one."]}, "run_times": {"relaxation_and_ground_state": ["The learned potential PET-MAD, first guess at the structure, which DFT may not use (14 atoms): 12 s on 4 vCPUs (AMD EPYC).", "r²SCAN+rVV10 single point, 2 runs (14 atoms): 12 s (3×3×3 k-mesh) and 18 s (24 k-points, spin-polarised) on 4 vCPUs (AMD EPYC).", "r²SCAN+rVV10 relaxation, 2 runs (14 atoms): 17 s (24 k-points, 9 steps) and 19 s (96 k-points, 6 steps) on 16 vCPUs (AMD EPYC).", "r²SCAN+rVV10 single point with band energies, 3 runs (14 atoms, 24 k-points): from 12 s (bands at 29 k-points) to 19 s (bands at 85 k-points) on 16 vCPUs (AMD EPYC), summing to 44 s.", "r²SCAN+rVV10+SOC single point with band energies (14 atoms, 3×3×3 k-mesh, bands at 13 k-points): 19 s on 16 vCPUs (AMD EPYC).", "Together these used 29 vCPU-minutes."]}}